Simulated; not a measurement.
{"formula": "CaF2", "space_group": "P-62m", "property": "refractive index and optical absorption", "method": {"name": "r²SCAN by independent particles, moved to HSE06's gap, without excitons, local fields, phonons or spin–orbit coupling", "program": "dft", "known_error": "In our tests on 54 crystals with direct gaps over 1.2 eV, it missed the refractive index measured below the gap by 3% on average, while Abbe numbers were about a quarter too high, and absorption near the edge was often only half the measured."}, "notes": ["The onsets rest on HSE06's gap, which is too narrow in such halides, and leave out excitons, which lower a real edge and so take back part of that error. In our tests on five, that gap lay from 1.5 eV under the measured edge of absorption to 0.3 above it.", "The remaining notes are on the crystal's structure and ground state.", "The gap of a halide in r²SCAN is typically 25 to 35% too narrow, by our tests."], "values": {"refractive_index_at_long_wavelengths": 1.51, "electronic_permittivity": 2.27, "refractive_index_at_589_nm": 1.51, "refractive_index_at_589_nm_by_polarisation": {"across c": 1.52, "along c": 1.51}, "birefringence_at_long_wavelengths": 0.011, "birefringence_at_589_nm": 0.012, "abbe_number": 110, "onset_of_direct_absorption_at_1_per_μm_eV": 9.4, "onset_above_band_gap_eV": 0.04, "onset_of_direct_absorption_at_10_per_μm_eV": 10.83, "direct_absorption_at_589_nm_per_μm": 0, "efficiency_of_an_ideal_solar_cell_0.5_μm_thick_by_direct_absorption_percent": 0.0}, "measured": ["Measured on CaF2 (Fm-3m): electronic permittivity 2.036 (extrapolated from visible refractive index, refractive index dispersion).", "Measured on CaF2 (fluorite, Fm-3m): electronic permittivity 2.06 (above 10^12 Hz).", "Measured on CaF2 (fluorite, Fm-3m): refractive index 1.44 (at 589 nm, colorless).", "Measured on CaF2 (Fm-3m): refractive index 1.434 (at 589 nm).", "Measured on CaF2 (fluorite, Fm-3m): refractive index 1.434 (visible light).", "Measured on CaF2 (Fm-3m): refractive index 1.4 (at 4000 nm).", "Measured on CaF2 (Fm-3m): refractive index 1.434 (average index).", "Measured on CaF2 (fluorite, Fm-3m): refractive index 1.43 (at 1000 nm).", "Measured on CaF2 (Fm-3m): refractive index 1.4 (approximate).", "Measured on CaF2 (Fm-3m): size of the birefringence 0.0025 (evaporated film, from columnar microstructure, optic axis normal to film)."], "structure": {"cell": {"a": 6.007, "c": 3.489}, "sites": [["Ca", "1a", 0, 0, 0], ["Ca", "2d", "1/3", "2/3", 0.5], ["F", "3f", 0.4107, 0, 0], ["F", "3g", 0.7422, 0, 0.5]], "relaxed_in": "r²SCAN", "starting_structure": "a calculated one from the Open Quantum Materials Database"}, "ground_state": {"method": "r²SCAN", "program": "dft", "energy_above_hull_meV_per_atom": 45, "magnetic_order": "none"}, "notes_on_the_results": {"notes": ["Every transition is moved up by 1.51 eV, which makes the least direct gap 9.37 eV, as in HSE06. That is also its band gap.", "The transition across r²SCAN's least direct gap, at Γ, is allowed: its Kane energy 2|p|²/m is 1.80 eV, as a mean over polarisations (1.9 across c and 1.5 along c). That is summed over the 3 transitions within about 0.03 eV of the lowest.", "The polarisations' onsets lie close together: their spread, from where one reaches 1 per μm to where all do, is 0.02 eV.", "Up to 16 eV, the mean ε₂, smoothed by 0.1 eV, has peaks of 4.0 at 12.6 eV and 3.9 at 13.5 eV.", "The remaining notes are on the crystal's structure and ground state.", "The crystal lies 45 meV per atom above another structure of this formula, a measured one (COD 2300449) in space group Fm-3m."]}, "run_times": {"this_property": ["HSE06 single point with band energies (9 atoms, 54 k-points, bands at 2 k-points): 9 s on 16 vCPUs (AMD EPYC).", "r²SCAN single point with independent-particle optics (9 atoms, 200 k-points, 82 bands, k·p interpolation between the k-points): 25 s on 4 vCPUs (AMD EPYC).", "r²SCAN single point with independent-particle optics (9 atoms, 200 k-points, 1 k-point for the optics, 36 empty bands): 10 s on 4 vCPUs (AMD EPYC).", "Together these used 4.7 vCPU-minutes."]}}